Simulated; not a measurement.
{"formula": "MnFe3Ni6", "space_group": "P2_1/m", "property": "Bader charges", "method": {"name": "r²SCAN, with Bader's analysis of the density", "program": "our DFT code", "known_error": "In our tests on over 100 crystals, our DFT code's and VASP's mean charges of an element differed by 0.01 e in the median, and by about 0.3 e at most, in perchlorates, where our DFT code's match a calculation with all the electrons."}, "notes": ["Sites are numbered by element in the order of the structure's list, and are given only where an element's atoms differ by 0.05 e or more.", "A Bader charge is not an oxidation state: in a salt it's usually smaller, and in an alloy it also counts how the atoms share the space.", "Our own script averages the atoms' charges, and gives any maximum of the density on a bond between two like atoms of a non-metal or metalloid to those atoms.", "Electrons between the atoms, as in an electride, count as an atom's unless the density has a maximum there.", "The remaining notes are on the crystal's structure and ground state.", "r²SCAN puts the magnetic metals Cr, Fe and Co too low in energy beside many of their compounds, so one that has been made can seem unstable, most of all where that element is among its competing phases.", "r²SCAN can give a metal moments that are too large, or that the real one lacks, and can choose the wrong order."], "values": {"mean_charges_e": {"Mn": 0.61, "Fe": 0.36, "Ni": -0.28}, "charges_of_unlike_sites_e": {"Fe1": 0.42, "Fe2": 0.33, "Fe3": 0.34, "Ni1": -0.34, "Ni2": -0.29, "Ni3": -0.28, "Ni4": -0.34, "Ni5": -0.19, "Ni6": -0.25}, "mean_basin_volumes_Å3": {"Mn": 10.4, "Fe": 10.6, "Ni": 11.7}}, "structure": {"cell": {"a": 7.859, "b": 3.584, "c": 7.97, "beta": 90.73}, "sites": [["Mn", "2e", 0.055, 0.25, 0.3893], ["Fe", "2e", 0.25, 0.25, 0.0045], ["Fe", "2e", 0.4446, 0.25, 0.5989], ["Fe", "2e", 0.6523, 0.25, 0.2046], ["Ni", "2e", 0.1476, 0.25, 0.7029], ["Ni", "2e", 0.3548, 0.25, 0.2963], ["Ni", "2e", 0.5492, 0.25, 0.9008], ["Ni", "2e", 0.7488, 0.25, 0.5052], ["Ni", "2e", 0.8457, 0.25, 0.8046], ["Ni", "2e", 0.9491, 0.25, 0.0955]], "relaxed_in": "r²SCAN", "starting_structure": "a calculated one from the Alexandria database"}, "ground_state": {"method": "r²SCAN", "program": "our DFT code", "energy_above_hull_meV_per_atom": 25, "magnetic_order": "ferromagnetic"}, "run_times": {"this_property": ["Our DFT code, r²SCAN single point with Bader charges (20 atoms, 400 k-points, spin-polarised): 4.3 min on 16 vCPUs (Intel Xeon)."]}}